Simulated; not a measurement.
{"material": "amorphous La₀.₇Al₀.₃O₁.₅ on Ge", "family": "amorphous insulators on silicon, germanium and other cubic channels", "design": {"channel": "Ge", "host": "La", "guest": "Al", "share": 0.3, "nitrogen": 0}, "what": "one cell of amorphous La₀.₇Al₀.₃O₁.₅", "formula": "Al12La28O60", "method": "Quenched from the melt with the learned potential PET-MAD, which also gave the vibrations, and relaxed with its cell in r²SCAN (our DFT code). The gap with vibrations is from one snapshot, so its difference from the gap at rest is noisy. A gap is at Γ. It passes over one filled level for every 20 anions, and up to as many empty ones that are spread over fewer than ten atoms. The optical permittivity is from r²SCAN in VASP.", "check_against_measurements": {"summary": "This method failed its check, against internal photoemission from one group on 12 channels and photoemission from seven groups on silicon. Between channels, a change in the insulator's conduction edge over the channel's valence edge was 0.68 eV off (root mean square), where 0.5 was allowed and predicting no change gives 0.70. A change of insulator was 0.69 eV off for electrons, against 0.64, and 0.87 for holes, against 0.92. Without silica, both were about twice as far off as predicting no change. Against internal photoemission, the conduction edges of insulators other than silica lay 0.5 eV too low on silicon, on average, and 0.5 eV too high on germanium. Barriers for holes were 0.7 eV too high on average, and Al₂O₃'s and HfO₂'s on silicon 0.9 to 2.3 eV too high. Nine of the alloy channels weren't compared, SiGe among them. The channel's gap, which the barrier for electrons subtracts, is unchecked, as are the density, the permittivity and the bonds.", "properties": {}}, "caveats": ["By our own rule, a cell is partly crystallised if its cations' strongest Bragg peak is over half a perfect crystal's. Glassy ones have 0.15 to 0.4 of it, and some lie between.", "The hybrid's gaps of these glasses can miss those of real films by about 2 eV either way. Silica's is 9.9 eV against a measured 8.9 (Afanas'ev and Stesmans, 2000)."], "quench_ps": 14.1, "partly_crystallised": false, "density_g_cm3": 5.306, "optical_permittivity_zz": 3.713, "gap_ev": {"r2scan": 4.095, "hse06": 5.117, "dielectric_dependent_pbe0": 6.029, "dielectric_dependent_pbe0_with_vibrations": 5.659}, "cations": {"Al": {"anions_around": 4.0, "median_bond_angstrom": 1.767}, "La": {"anions_around": 6.607, "median_bond_angstrom": 2.485}}, "largest_force_left_ev_angstrom": 0.043, "structure_from_learned_potential": {"lattice_angstrom": [[11.704, 0.0, 0.0], [0.0, 11.704, 0.0], [0.0, 0.0, 11.704]], "sites_fractional": [["Al", 0.2385, 0.7822, 0.6272], ["O", 0.0108, 0.3717, 0.165], ["O", 0.1326, 0.9361, 0.3426], ["La", 0.8189, 0.216, 0.4564], ["Al", 0.1253, 0.2479, 0.4664], ["La", 0.7053, 0.0602, 0.1349], ["La", 0.5943, 0.8716, 0.7632], ["La", 0.316, 0.0053, 0.3989], ["O", 0.9645, 0.6367, 0.4669], ["O", 0.658, 0.2166, 0.9987], ["O", 0.1161, 0.3637, 0.7584], ["La", 0.5993, 0.5133, 0.34], ["O", 0.7552, 0.9055, 0.2625], ["La", 0.8114, 0.6985, 0.1839], ["O", 0.2337, 0.4896, 0.08], ["La", 0.7824, 0.7116, 0.5144], ["La", 0.121, 0.7715, 0.8459], ["O", 0.1644, 0.2745, 0.9695], ["Al", 0.1412, 0.2203, 0.7109], ["La", 0.958, 0.9871, 0.6526], ["O", 0.6762, 0.6925, 0.336], ["O", 0.3779, 0.6286, 0.1776], ["La", 0.9928, 0.4702, 0.3517], ["O", 0.8551, 0.1927, 0.1994], ["La", 0.0202, 0.1237, 0.96], ["Al", 0.4038, 0.0074, 0.1299], ["O", 0.6695, 0.1365, 0.3357], ["O", 0.4964, 0.0457, 0.7621], ["La", 0.6541, 0.9838, 0.4593], ["Al", 0.5677, 0.5846, 0.9642], ["Al", 0.9969, 0.232, 0.2162], ["O", 0.68, 0.5393, 0.5224], ["La", 0.9429, 0.9785, 0.28], ["O", 0.0648, 0.181, 0.5854], ["Al", 0.5558, 0.3242, 0.0371], ["Al", 0.8481, 0.932, 0.9099], ["O", 0.0979, 0.8433, 0.6141], ["La", 0.2647, 0.2484, 0.1317], ["O", 0.5938, 0.3521, 0.184], ["O", 0.617, 0.649, 0.8338], ["La", 0.5199, 0.7823, 0.2089], ["O", 0.3117, 0.8144, 0.5012], ["O", 0.538, 0.7503, 0.6095], ["O", 0.3902, 0.1144, 0.233], ["O", 0.6201, 0.4426, 0.9681], ["La", 0.1628, 0.88, 0.127], ["La", 0.496, 0.2427, 0.3339], ["O", 0.0853, 0.1243, 0.1625], ["O", 0.5388, 0.9557, 0.1027], ["O", 0.9334, 0.8357, 0.8293], ["O", 0.8795, 0.0249, 0.463], ["O", 0.8803, 0.3944, 0.5362], ["La", 0.0439, 0.4455, 0.9715], ["O", 0.397, 0.4233, 0.6848], ["O", 0.3101, 0.0551, 0.0278], ["La", 0.1163, 0.7471, 0.4063], ["Al", 0.2811, 0.5206, 0.2257], ["O", 0.4148, 0.2965, 0.0013], ["O", 0.1779, 0.5704, 0.3223], ["O", 0.6802, 0.3916, 0.707], ["O", 0.8059, 0.5022, 0.2693], ["O", 0.8732, 0.5635, 0.0319], ["O", 0.0137, 0.2484, 0.3638], ["O", 0.8835, 0.9803, 0.0493], ["O", 0.2947, 0.8384, 0.7535], ["O", 0.5079, 0.3676, 0.4804], ["La", 0.31, 0.3809, 0.8534], ["O", 0.8364, 0.5833, 0.6775], ["Al", 0.4531, 0.7576, 0.4861], ["Al", 0.3164, 0.6145, 0.0386], ["O", 0.7515, 0.8748, 0.6236], ["La", 0.0397, 0.5174, 0.6482], ["O", 0.6256, 0.6577, 0.0842], ["La", 0.5398, 0.5528, 0.6751], ["O", 0.9916, 0.7818, 0.2372], ["O", 0.2946, 0.2085, 0.7297], ["O", 0.1231, 0.9383, 0.9512], ["La", 0.3007, 0.0292, 0.833], ["O", 0.2595, 0.2008, 0.4265], ["O", 0.3453, 0.3994, 0.2833], ["La", 0.3183, 0.4603, 0.4901], ["O", 0.0264, 0.5928, 0.8356], ["O", 0.7222, 0.8547, 0.9101], ["O", 0.1289, 0.3982, 0.4966], ["O", 0.8956, 0.3066, 0.9323], ["La", 0.7493, 0.2344, 0.8186], ["O", 0.8563, 0.0604, 0.8271], ["O", 0.2084, 0.6329, 0.615], ["Al", 0.7722, 0.461, 0.6127], ["O", 0.4453, 0.614, 0.4409], ["O", 0.2186, 0.7228, 0.0137], ["La", 0.8213, 0.6629, 0.8627], ["O", 0.4831, 0.0967, 0.4876], ["O", 0.3415, 0.8922, 0.2074], ["O", 0.7051, 0.1611, 0.6078], ["La", 0.4991, 0.2125, 0.64], ["O", 0.4167, 0.5748, 0.9368], ["O", 0.1015, 0.0941, 0.7832], ["La", 0.7906, 0.3845, 0.1044], ["O", 0.5033, 0.8655, 0.3936]]}, "structure_after_r2scan": {"lattice_angstrom": [[11.674, 0.223, -0.316], [0.223, 11.717, -0.432], [-0.316, -0.432, 11.863]], "sites_fractional": [["Al", 0.2464, 0.7865, 0.6342], ["O", 0.0278, 0.364, 0.1693], ["O", 0.1423, 0.9303, 0.3274], ["La", 0.8585, 0.206, 0.4823], ["Al", 0.1331, 0.2486, 0.476], ["La", 0.715, 0.061, 0.1241], ["La", 0.5836, 0.8852, 0.7505], ["La", 0.3283, 0.9984, 0.394], ["O", 0.9665, 0.6374, 0.4745], ["O", 0.6541, 0.2034, 0.9978], ["O", 0.1006, 0.3763, 0.7643], ["La", 0.588, 0.5231, 0.3219], ["O", 0.7398, 0.8983, 0.2523], ["La", 0.8078, 0.6903, 0.1854], ["O", 0.2279, 0.5033, 0.0795], ["La", 0.7774, 0.705, 0.5151], ["La", 0.1225, 0.7731, 0.841], ["O", 0.1578, 0.2732, 0.9623], ["Al", 0.1161, 0.229, 0.7189], ["La", 0.9306, 0.9808, 0.6676], ["O", 0.672, 0.6949, 0.3366], ["O", 0.3764, 0.6371, 0.1871], ["La", 0.9935, 0.4705, 0.3517], ["O", 0.87, 0.1932, 0.166], ["La", 0.0058, 0.1308, 0.9624], ["Al", 0.4104, 0.0248, 0.1353], ["O", 0.7062, 0.1411, 0.3411], ["O", 0.4796, 0.0555, 0.7426], ["La", 0.6714, 0.9778, 0.4409], ["Al", 0.5625, 0.5688, 0.9628], ["Al", 0.0085, 0.2264, 0.2137], ["O", 0.6785, 0.5291, 0.5068], ["La", 0.9411, 0.9663, 0.2783], ["O", 0.0544, 0.199, 0.5817], ["Al", 0.5521, 0.3134, 0.0363], ["Al", 0.8441, 0.9209, 0.9161], ["O", 0.1003, 0.8413, 0.6241], ["La", 0.2624, 0.2623, 0.128], ["O", 0.5952, 0.3491, 0.1819], ["O", 0.615, 0.6178, 0.8379], ["La", 0.5283, 0.7951, 0.205], ["O", 0.3121, 0.8207, 0.5108], ["O", 0.5349, 0.7389, 0.615], ["O", 0.3909, 0.136, 0.2392], ["O", 0.6113, 0.4233, 0.9652], ["La", 0.1732, 0.9131, 0.1156], ["La", 0.5244, 0.244, 0.3398], ["O", 0.1024, 0.1217, 0.1548], ["O", 0.5443, 0.9692, 0.1094], ["O", 0.9259, 0.8282, 0.8251], ["O", 0.8913, 0.9911, 0.4617], ["O", 0.893, 0.4019, 0.5247], ["La", 0.0375, 0.4482, 0.9667], ["O", 0.4005, 0.4099, 0.701], ["O", 0.3106, 0.0559, 0.0304], ["La", 0.1089, 0.757, 0.4159], ["Al", 0.2795, 0.5334, 0.2274], ["O", 0.4083, 0.2929, 0.0004], ["O", 0.1776, 0.5762, 0.3283], ["O", 0.6996, 0.3889, 0.6878], ["O", 0.8093, 0.503, 0.2622], ["O", 0.8674, 0.5591, 0.0269], ["O", 0.0282, 0.2343, 0.3607], ["O", 0.8928, 0.9542, 0.0585], ["O", 0.3029, 0.8468, 0.763], ["O", 0.4898, 0.3668, 0.4895], ["La", 0.306, 0.3886, 0.8599], ["O", 0.8349, 0.5869, 0.6719], ["Al", 0.4521, 0.7562, 0.4884], ["Al", 0.3131, 0.6227, 0.0465], ["O", 0.7365, 0.8812, 0.616], ["La", 0.044, 0.5269, 0.648], ["O", 0.6153, 0.6454, 0.0886], ["La", 0.5427, 0.5339, 0.6665], ["O", 0.9717, 0.7729, 0.2633], ["O", 0.2691, 0.2104, 0.7359], ["O", 0.1222, 0.9503, 0.9338], ["La", 0.2851, 0.039, 0.8366], ["O", 0.2724, 0.1898, 0.4731], ["O", 0.3452, 0.4083, 0.2784], ["La", 0.3146, 0.4753, 0.4808], ["O", 0.0271, 0.5975, 0.8413], ["O", 0.7148, 0.8501, 0.9052], ["O", 0.1358, 0.4001, 0.496], ["O", 0.8878, 0.3071, 0.9273], ["La", 0.7371, 0.2339, 0.8109], ["O", 0.8377, 0.053, 0.8538], ["O", 0.2224, 0.6353, 0.6204], ["Al", 0.7791, 0.4615, 0.5986], ["O", 0.4409, 0.6146, 0.4323], ["O", 0.2223, 0.7377, 0.0145], ["La", 0.8156, 0.6585, 0.861], ["O", 0.5062, 0.0977, 0.4693], ["O", 0.3541, 0.9121, 0.2053], ["O", 0.7941, 0.1421, 0.6379], ["La", 0.4298, 0.211, 0.621], ["O", 0.409, 0.5692, 0.9462], ["O", 0.0711, 0.1075, 0.7794], ["La", 0.7907, 0.3786, 0.0982], ["O", 0.5001, 0.859, 0.4012]]}, "run_times": ["r²SCAN and HSE06 on the channel's crystal in our DFT code (8 atoms): 44 s on 16 vCPUs (Intel Xeon).", "melt, quench and vibrations of the glass with PET-MAD, 6 runs (100 atoms): 1,392 to 1,941 s each on 4 vCPUs (AMD EPYC).", "r²SCAN relaxation of the glass in our DFT code, 6 runs (100 atoms): 110 to 1,092 s each on 16 vCPUs (AMD EPYC, Intel Xeon).", "levels of the glass in our DFT code, once with HSE06 and twice with dielectric-dependent PBE0, 6 runs (100 atoms): 223 to 820 s each on 16 vCPUs (AMD EPYC, Intel Xeon).", "melt and quench of the insulator on the channel with PET-MAD, 10 runs (229 atoms): 606 to 1,008 s each on 16 vCPUs (AMD EPYC, Intel Xeon).", "r²SCAN relaxation of the stack in our DFT code, 10 runs (229 atoms): 385 to 1,187 s each on 16 vCPUs (Intel Xeon)."]}